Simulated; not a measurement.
{"subject": "Segregation of Cu in place of Si, at charge 0, to the Σ13 (510)[001] symmetric tilt boundary of Si (diamond)", "series": ["Guests in place of Si at the Σ13 (510)[001] symmetric tilt boundary of Si (diamond), in which the guest or its charge changes", "Cu in place of Si, at charge 0, at the grain boundaries of Si (diamond), in which the boundary changes"], "method": "Plane-wave PAW r²SCAN, at a cutoff of 450 eV, with no spin–orbit coupling, zero-point energy or entropy. The periodic cell has 232 sites and one guest for every 1.51 nm² of the boundary, 10.9 Å from its images. Its size is fixed, and its second boundary is 15.7 Å away. The learned potential PET-MAD proposed forms at the boundary from 57 starts. r²SCAN relaxed 9 of those forms, mostly the likeliest to be lowest, and then 9 distortions of its lowest. The perfect crystal, in a cell of 216 sites, was searched likewise. Throughout, the perfect crystal included, the guest replaces one Si atom. It may prefer another sort of site, which isn't compared here. A guest beside a vacancy wasn't tried, and a large one may lie lower there. Relaxations ran to 0.015 eV/Å, looser than the program's default, on 4 k-points with a Gaussian smearing of 0.01 eV. Each energy is a single point, with a search for lower electronic states, extrapolated to no smearing. The other cells' meshes are about as dense. The other methods are such single points on r²SCAN's lowest structures, scaled to their own volume of Si: HSE06 (360 eV, lengths × 0.999), DD-PBE0 (360 eV, lengths × 1.0024) and PBEsol (360 eV, lengths × 0.9978). DD-PBE0 is the dielectric-dependent hybrid, with 8.5% of exact exchange, from r²SCAN's ε∞ of the crystal. The hybrids' search is the program's lighter one, without its test of stability. Levels are one-electron energies, averaged over the k-points and counted from the perfect crystal's valence edge in the same method. Up to four near the gap are listed, if they lie in it or have a fifth of their weight near the guest. Neighbours are an element's atoms up to 1.25 times as far as its nearest. A segregation energy is a form's energy less that of the guest's lowest form in the perfect crystal, so a negative one means that the boundary binds it. Whether the guest would dissolve or precipitate isn't tested.", "known_errors": "In our tests on 11 cases in semiconductors, twice the area moved the lowest segregation energy by 0.02 eV on average (5% of the mean size, and at most 0.15 eV). Harder searches on other potentials found a form over 0.05 eV lower, in the bulk or at the boundary, in none of 20 random cases.", "lab_check": "Too few measurements could be compared to pass or fail our segregation energies in semiconductors. The mean error of r²SCAN was 0.62 eV for 3 enthalpies in polycrystalline Si (52% of their size, with all of ours too weakly bound). The median of three of our higher-energy boundaries stood for a polycrystal.", "clean_boundary": {"method": "r²SCAN", "crystal": "diamond", "sigma": 13, "disorientation_deg": 22.62, "energy_J_m2": 0.705, "excess_volume_A": 0.25, "work_of_separation_J_m2": 2.79, "roomiest_hole_radius_A": 2.68, "roomiest_hole_radius_in_the_bulk_A": 2.36, "repeat_in_coincidence_cells": 1, "found_by": "A search of 2,244 trials on interatomic potentials, ranked by the learned PET-MAD, varied the grains' slide, the boundary's number of atoms and its repeat, at the crystal's composition. r²SCAN relaxed the lowest candidates, and this is the lowest of those that ended soundly, or the simplest that ties with it. Another form lies within 3% of its energy.", "parted_faces": "That work of separation is to the faces that its cut leaves. "}, "gap_of_the_perfect_crystal_eV": {"r²SCAN": 0.77, "HSE06": 1.14, "DD-PBE0": 0.99, "PBEsol": 0.47}, "in_the_perfect_crystal": [{"form": "in place of Si", "r²SCAN": {"site_without_the_guest": {"neighbours": "4 Si at a mean 2.36 Å", "Voronoi_volume_A3": 20.2}, "guest_to_neighbours_A": {"Si": [2.32, 2.32, 2.32, 2.32]}, "guest_Voronoi_volume_A3": 19.4, "largest_move_of_the_host_A": 0.04, "guest_Bader_charge_e": -0.32, "guest_Hirshfeld_moment_muB": 0.5, "cell_moment_muB": 3.0, "levels": [{"eV": 0.04, "filling": 1.0, "share_on_the_guest": 0.09, "share_within_3.2_A": 0.25}, {"eV": 0.3, "filling": 0.0, "share_on_the_guest": 0.17, "share_within_3.2_A": 0.47}, {"eV": 0.37, "filling": 0.0, "share_on_the_guest": 0.17, "share_within_3.2_A": 0.46}, {"eV": 0.41, "filling": 0.0, "share_on_the_guest": 0.16, "share_within_3.2_A": 0.45}]}, "HSE06": {"guest_Hirshfeld_moment_muB": 0.51, "levels": [{"eV": 0.02, "filling": 1.0, "share_on_the_guest": 0.07, "share_within_3.2_A": 0.22}, {"eV": 0.62, "filling": 0.0, "share_on_the_guest": 0.16, "share_within_3.2_A": 0.49}, {"eV": 0.69, "filling": 0.0, "share_on_the_guest": 0.16, "share_within_3.2_A": 0.48}, {"eV": 0.72, "filling": 0.0, "share_on_the_guest": 0.16, "share_within_3.2_A": 0.48}]}, "DD-PBE0": {"guest_Hirshfeld_moment_muB": 0.49}, "PBEsol": {"guest_Hirshfeld_moment_muB": 0.35}}], "at_the_boundary": [{"form": "in place of Si, 0.9 Å from the plane", "such_places_per_nm2": 2.65, "r²SCAN": {"site_without_the_guest": {"neighbours": "4 Si at a mean 2.35 Å", "Voronoi_volume_A3": 20.3}, "guest_to_neighbours_A": {"Si": [2.29, 2.31, 2.31, 2.33]}, "guest_Voronoi_volume_A3": 19.4, "largest_move_of_the_host_A": 0.27, "guest_Bader_charge_e": -0.36, "guest_Hirshfeld_moment_muB": 0.15, "cell_moment_muB": 1.0, "levels": [{"eV": -0.15, "filling": 1.0, "share_on_the_guest": 0.13, "share_within_3.2_A": 0.38}, {"eV": 0.14, "filling": 0.0, "share_on_the_guest": 0.15, "share_within_3.2_A": 0.45}, {"eV": 0.75, "filling": 0.0, "share_on_the_guest": 0.16, "share_within_3.2_A": 0.44}, {"eV": 0.83, "filling": 0.0, "share_on_the_guest": 0.14, "share_within_3.2_A": 0.4}], "segregation_energy_eV": -0.79}, "HSE06": {"guest_Hirshfeld_moment_muB": 0.15, "levels": [{"eV": -0.12, "filling": 1.0, "share_on_the_guest": 0.12, "share_within_3.2_A": 0.38}, {"eV": 0.44, "filling": 0.0, "share_on_the_guest": 0.15, "share_within_3.2_A": 0.46}, {"eV": 1.11, "filling": 0.0, "share_on_the_guest": 0.15, "share_within_3.2_A": 0.44}, {"eV": 1.21, "filling": 0.0, "share_on_the_guest": 0.13, "share_within_3.2_A": 0.38}]}, "DD-PBE0": {"guest_Hirshfeld_moment_muB": 0.15}, "PBEsol": {"guest_Hirshfeld_moment_muB": 0.13}}, {"form": "in place of Si, 0.3 Å from the plane", "such_places_per_nm2": 2.65, "r²SCAN": {"site_without_the_guest": {"neighbours": "4 Si at a mean 2.39 Å", "Voronoi_volume_A3": 20.8}, "guest_to_neighbours_A": {"Si": [2.32, 2.35, 2.35, 2.45]}, "guest_Voronoi_volume_A3": 19.9, "largest_move_of_the_host_A": 0.35, "guest_Bader_charge_e": -0.21, "guest_Hirshfeld_moment_muB": 0.16, "cell_moment_muB": 1.0, "levels": [{"eV": -0.29, "filling": 1.0, "share_on_the_guest": 0.1, "share_within_3.2_A": 0.29}, {"eV": 0.06, "filling": 0.0, "share_on_the_guest": 0.16, "share_within_3.2_A": 0.46}, {"eV": 0.55, "filling": 0.0, "share_on_the_guest": 0.13, "share_within_3.2_A": 0.43}, {"eV": 0.6, "filling": 0.0, "share_on_the_guest": 0.13, "share_within_3.2_A": 0.42}], "segregation_energy_eV": -0.55}}, {"form": "in place of Si, 1.7 Å from the plane", "such_places_per_nm2": 2.65, "r²SCAN": {"site_without_the_guest": {"neighbours": "4 Si at a mean 2.39 Å", "Voronoi_volume_A3": 20.9}, "guest_to_neighbours_A": {"Si": [2.32, 2.35, 2.36, 2.38]}, "guest_Voronoi_volume_A3": 20.3, "largest_move_of_the_host_A": 0.2, "guest_Bader_charge_e": -0.27, "guest_Hirshfeld_moment_muB": 0.16, "cell_moment_muB": 1.0, "levels": [{"eV": -0.04, "filling": 1.0, "share_on_the_guest": 0.15, "share_within_3.2_A": 0.44}, {"eV": 0.3, "filling": 0.0, "share_on_the_guest": 0.16, "share_within_3.2_A": 0.47}, {"eV": 0.33, "filling": 0.0, "share_on_the_guest": 0.18, "share_within_3.2_A": 0.45}, {"eV": 0.45, "filling": 0.0, "share_on_the_guest": 0.17, "share_within_3.2_A": 0.44}], "segregation_energy_eV": -0.54}}, {"form": "in place of Si, 0.2 Å from the plane", "such_places_per_nm2": 2.65, "r²SCAN": {"site_without_the_guest": {"neighbours": "4 Si at a mean 2.38 Å", "Voronoi_volume_A3": 20.5}, "guest_to_neighbours_A": {"Si": [2.33, 2.34, 2.34, 2.4]}, "guest_Voronoi_volume_A3": 18.7, "largest_move_of_the_host_A": 0.22, "guest_Bader_charge_e": -0.24, "guest_Hirshfeld_moment_muB": 0.17, "cell_moment_muB": 1.0, "levels": [{"eV": -0.3, "filling": 1.0, "share_on_the_guest": 0.07, "share_within_3.2_A": 0.25}, {"eV": 0.05, "filling": 0.0, "share_on_the_guest": 0.17, "share_within_3.2_A": 0.49}, {"eV": 0.43, "filling": 0.0, "share_on_the_guest": 0.14, "share_within_3.2_A": 0.5}, {"eV": 0.53, "filling": 0.0, "share_on_the_guest": 0.14, "share_within_3.2_A": 0.49}], "segregation_energy_eV": -0.51}}, {"form": "in place of Si, 1.0 Å from the plane (the roomiest site)", "such_places_per_nm2": 2.65, "r²SCAN": {"site_without_the_guest": {"neighbours": "4 Si at a mean 2.44 Å", "Voronoi_volume_A3": 22.6}, "guest_to_neighbours_A": {"Si": [2.36, 2.4, 2.4, 2.41]}, "guest_Voronoi_volume_A3": 21.9, "largest_move_of_the_host_A": 0.22, "guest_Bader_charge_e": -0.19, "guest_Hirshfeld_moment_muB": 0.11, "cell_moment_muB": 1.0, "levels": [{"eV": -0.26, "filling": 1.0, "share_on_the_guest": 0.07, "share_within_3.2_A": 0.22}, {"eV": -0.12, "filling": 0.0, "share_on_the_guest": 0.12, "share_within_3.2_A": 0.35}, {"eV": 0.42, "filling": 0.0, "share_on_the_guest": 0.18, "share_within_3.2_A": 0.46}, {"eV": 0.49, "filling": 0.0, "share_on_the_guest": 0.18, "share_within_3.2_A": 0.45}], "segregation_energy_eV": -0.5}}, {"form": "in place of Si, 2.4 Å from the plane (the tightest site)", "such_places_per_nm2": 2.65, "r²SCAN": {"site_without_the_guest": {"neighbours": "4 Si at a mean 2.35 Å", "Voronoi_volume_A3": 19.3}, "guest_off_that_site_A": 0.31, "guest_to_neighbours_A": {"Si": [2.3, 2.3, 2.32, 2.34]}, "guest_Voronoi_volume_A3": 18.5, "largest_move_of_the_host_A": 0.27, "guest_Bader_charge_e": -0.34, "guest_Hirshfeld_moment_muB": 0.19, "cell_moment_muB": 1.0, "levels": [{"eV": -0.04, "filling": 1.0, "share_on_the_guest": 0.15, "share_within_3.2_A": 0.42}, {"eV": 0.27, "filling": 0.0, "share_on_the_guest": 0.18, "share_within_3.2_A": 0.46}, {"eV": 0.5, "filling": 0.0, "share_on_the_guest": 0.14, "share_within_3.2_A": 0.46}, {"eV": 0.61, "filling": 0.0, "share_on_the_guest": 0.14, "share_within_3.2_A": 0.45}], "segregation_energy_eV": -0.49}}], "lowest_form": {"segregation_energy_eV": {"r²SCAN": -0.79, "HSE06": -0.94, "DD-PBE0": -0.85, "PBEsol": -0.76}, "agreement": "The methods agree on the sign. In r²SCAN, HSE06, DD-PBE0 and PBEsol the boundary binds the guest. They span 0.18 eV, or 19% of the largest."}, "structure": {"about": "The lowest form at the boundary, relaxed in r²SCAN, in Å, from the guest outwards. The boundary is normal to z.", "cell": [[10.888, 0.0, 0.0], [5.444, 13.88, 0.0], [0.0, 0.0, 31.462]], "atoms": "Cu 0.00 0.00 0.00; Si 1.32 1.33 -1.33; Si -0.99 1.87 0.91; Si -1.84 -1.16 -0.77; Si 1.86 -1.31 0.50; Si -0.36 -2.85 -1.74; Si -1.43 0.82 3.01; Si 0.74 -3.39 0.32; Si 2.52 -0.20 -2.61; Si 2.32 -0.85 2.76; Si -0.20 2.45 -2.86; Si 0.81 3.50 1.32; Si 2.66 2.85 -0.12; Si -2.92 -0.20 -2.59; Si 1.07 -1.87 -3.43; Si -3.77 -1.34 0.64; Si 3.76 -1.24 -0.95; Si -2.89 2.86 -0.21; Si 0.44 -0.24 4.09; Si -3.16 -0.89 2.82; Si -1.51 0.87 -4.09; Si -1.03 -4.11 1.85; Si -4.21 1.42 -1.59; Si -1.70 4.07 -1.91; Si 4.52 1.91 1.14; Si -2.17 -2.88 3.58; Si 4.01 0.85 3.15; Si -0.21 -0.79 -5.11; Si 5.43 0.16 -0.11; Si 1.88 4.01 3.43; Si -0.83 -1.88 5.23; Si 3.27 -2.87 3.55; Si -1.50 -4.54 -2.98; Si 2.49 -5.04 0.55; Si -2.34 2.36 4.59; Si -0.18 5.62 1.05; Si 3.90 0.88 -4.14; Si 3.74 4.07 -1.91; Si -2.93 -5.04 0.56; Si -4.34 -1.89 -3.45; Si 1.09 3.45 -4.62; Si -4.73 -3.47 0.32; Si 3.07 2.38 4.66; Si 1.69 0.85 5.78; Si 2.49 -3.46 -4.51; Si -0.74 6.08 -1.16; Si -3.53 4.03 3.43; Si 0.32 -5.53 3.25; Si -2.93 -3.47 -4.53; Si -5.01 -0.24 4.16; Si 5.19 2.53 -3.02; Si 2.49 1.91 -5.72; Si 2.40 5.04 -3.56; Si -2.11 5.75 2.57; Si 1.81 -4.40 4.68; Si -2.93 1.90 -5.69; Si -5.73 -2.96 -1.80; Si -2.43 -6.08 -1.48; Si -1.59 -2.39 -6.16; Si 1.14 0.26 -6.72; Si -3.03 5.05 -3.58; Si -3.71 0.87 5.79; Si 3.01 -6.09 -1.47; Si 3.32 5.73 2.57; Si -0.93 3.45 6.17; Si -2.28 -0.77 6.77; Si 1.56 -6.80 1.77; Si 0.49 5.05 5.13; Si 4.60 -1.89 5.23; Si 0.48 -3.43 6.36; Si 1.14 6.71 -2.48; Si 6.28 3.53 1.36; Si -0.13 -6.07 -4.13; Si -3.64 -4.41 4.68; Si 3.15 -0.77 6.77; Si 0.36 1.90 7.38; Si 3.84 -2.39 -6.15; Si -5.66 -0.80 -5.10; Si 1.21 -5.03 -5.72; Si -0.24 4.57 -6.21; Si 5.25 5.63 1.06; Si 4.71 6.08 -1.16; Si -6.50 -4.15 1.84; Si -4.30 0.26 -6.70; Si -3.87 -6.80 1.78; Si -1.58 2.99 -7.30; Si -0.95 6.74 4.33; Si -1.58 6.16 -5.11; Si -5.13 -5.54 3.25; Si 2.48 -1.35 -7.78; Si -0.19 -3.95 -7.28; Si 4.52 3.47 6.19; Si -0.22 1.34 -8.32; Si -2.97 -1.34 -7.77; Si 1.82 -2.33 7.93; Si -0.96 0.27 8.44; Si -4.23 -5.03 -5.73; Si -2.34 -6.06 5.82; Si -4.97 -3.44 6.36; Si 6.53 3.50 -4.69; Si 3.86 3.00 -7.31; Si -6.95 -4.57 -3.00; Si 3.86 6.17 -5.09; Si -0.92 -5.03 7.39; Si -3.62 -2.33 7.92; Si 4.49 6.73 4.32; Si -5.58 -6.08 -4.15; Si -2.27 4.54 7.82; Si 1.78 6.14 6.79; Si 5.94 5.06 5.12; Si 5.20 4.61 -6.26; Si 1.14 -2.91 -8.94; Si -1.64 -0.25 -9.35; Si 4.49 0.27 8.42; Si 1.77 2.98 8.94; Si 5.83 1.91 7.38; Si 3.18 4.55 7.84; Si 0.45 -1.29 9.55; Si 6.59 6.70 -2.48; Si 1.12 5.63 -7.85; Si 2.53 -6.67 -6.77; Si 5.23 1.35 -8.30; Si -2.91 -6.67 -6.76; Si -5.64 -3.95 -7.27; Si -2.29 -3.94 8.99; Si 3.82 -0.24 -9.34; Si 2.51 4.05 -8.92; Si -3.68 2.99 8.95; Si -1.51 -5.59 -8.31; Si -2.93 4.05 -8.91; Si 1.19 2.38 -9.90; Si 3.16 -3.94 8.99; Si -4.31 -2.91 -8.93; Si -2.35 1.35 9.99; Si 3.10 1.35 9.98; Si -0.31 -1.79 -10.47; Si 0.43 -6.68 8.39; Si -4.99 -1.29 9.54; Si -6.37 -5.03 7.40; Si -0.90 5.59 9.44; Si -0.94 -2.88 10.59; Si -4.25 2.38 -9.89; Si 2.59 -4.54 -9.91; Si -2.86 -4.54 -9.90; Si 2.49 0.73 -11.03; Si 1.80 -0.21 11.19; Si 0.44 4.03 10.60; Si -2.96 0.73 -11.03; Si -7.79 -6.06 5.81; Si 1.80 -5.59 9.99; Si -0.22 6.72 -9.50; Si 7.23 6.14 6.79; Si 6.57 5.65 -7.88; Si -3.65 -0.21 11.19; Si -5.01 -6.68 8.40; Si -1.01 2.40 11.58; Si -1.64 5.13 -10.58; Si 4.54 5.60 9.45; Si -0.20 3.46 -11.40; Si -3.65 -5.59 9.99; Si -5.76 -1.79 -10.47; Si -1.58 -3.45 -11.56; Si -6.96 -5.59 -8.31; Si 1.01 -0.81 -12.14; Si 3.80 5.14 -10.59; Si 0.38 -4.56 11.57; Si -2.23 -1.80 12.26; Si 4.43 2.40 11.57; Si 1.22 -6.06 -11.05; Si 3.86 -3.44 -11.57; Si -1.47 1.85 -12.47; Si -6.38 -2.88 10.59; Si 0.36 0.89 12.72; Si 5.22 6.73 -9.52; Si 5.88 4.03 10.61; Si 3.22 -1.80 12.26; Si -4.43 -0.81 -12.14; Si 5.24 3.46 -11.39; Si -2.24 6.69 11.02; Si 3.97 1.85 -12.47; Si -4.23 -6.06 -11.04; Si 3.21 6.70 11.02; Si 1.89 5.15 12.14; Si 1.99 -2.81 -12.90; Si 0.29 -4.53 -12.58; Si -5.06 -4.56 11.57; Si -3.46 -2.81 -12.89; Si 1.78 -3.48 13.07; Si -5.09 0.89 12.72; Si -2.28 3.49 13.24; Si -0.11 0.45 -13.88; Si 0.95 4.46 -13.15; Si 2.39 6.18 -12.27; Si -0.81 -0.76 13.95; Si -3.66 -3.48 13.07; Si 3.16 3.49 13.24; Si -0.91 -6.21 12.71; Si -5.15 -4.54 -12.57; Si 1.28 2.41 14.25; Si 2.72 3.12 -13.95; Si -2.72 3.12 -13.95; Si 4.63 -0.76 13.95; Si 5.34 0.45 -13.88; Si -4.16 2.41 14.25; Si 0.62 -2.48 14.82; Si 7.33 5.15 12.15; Si 0.56 6.13 13.81; Si -0.41 4.13 14.57; Si -2.40 -5.09 14.15; Si 6.40 4.45 -13.15; Si 3.05 -5.09 14.15; Si 1.79 1.36 -15.18; Si -0.97 4.58 -14.67; Si -6.35 -6.21 12.70; Si 2.55 -2.36 -15.11; Si -1.88 -0.25 -15.41; Si -2.90 -2.36 -15.11; Si -0.22 -5.58 -14.61; Si -3.65 1.36 -15.18; Si -4.82 -2.48 14.83; Si 7.83 6.17 -12.27; Si 3.57 -0.25 -15.41; Si 5.03 4.13 14.57; Si -1.99 6.69 -14.37; Si 4.47 4.58 -14.67; Si -1.15 -3.82 15.62; Si 3.45 6.69 -14.37; Si 6.01 6.13 13.81; Si -5.66 -5.58 -14.60; Si 1.68 -6.49 15.55; Si -3.76 -6.49 15.55; Si -6.59 -3.82 15.63"}, "run_times": ["relaxations with the learned potential PET-MAD, which propose the guest's sites, 2 runs (216 to 232 atoms): 78 to 184 s each on 16 vCPUs (AMD EPYC).", "r²SCAN relaxation, 3 runs (216 to 232 atoms): 112 to 298 s each on 8 vCPUs (AMD EPYC).", "r²SCAN relaxation, 8 runs (216 to 232 atoms): 46 to 109 s each on one H200.", "r²SCAN relaxation, 12 runs (216 to 232 atoms): 1,261 to 4,903 s each on 16 vCPUs (AMD EPYC).", "r²SCAN single point, with a search for lower electronic states, in the DFT code, 7 runs (216 to 232 atoms): 15 to 48 s each on one H200.", "r²SCAN band edges of the perfect crystal (2 atoms): 3 s on 16 vCPUs (AMD EPYC).", "HSE06 stresses of the perfect crystal, for its lattice, in the DFT code (2 atoms): 7 s on 16 vCPUs (AMD EPYC).", "HSE06 single point, with a search for lower electronic states, in the DFT code, 2 runs (216 atoms): 31 to 40 s each on one H100.", "HSE06 band edges of the perfect crystal (2 atoms): 5 s on 16 vCPUs (AMD EPYC).", "r²SCAN electronic permittivity of the perfect crystal (2 atoms): 3 s on 16 vCPUs (AMD EPYC).", "DD-PBE0 stresses of the perfect crystal, for its lattice, in the DFT code (2 atoms): 12 s on 16 vCPUs (AMD EPYC).", "DD-PBE0 single point, with a search for lower electronic states, in the DFT code, 3 runs (216 to 232 atoms): 31 to 35 s each on one H200.", "DD-PBE0 band edges of the perfect crystal (2 atoms): 5 s on 16 vCPUs (AMD EPYC).", "PBEsol stresses of the perfect crystal, for its lattice, in the DFT code (2 atoms): 3 s on 16 vCPUs (AMD EPYC).", "PBEsol single point, with a search for lower electronic states, in the DFT code, 4 runs (216 to 232 atoms): 12 to 30 s each on one H200.", "PBEsol band edges of the perfect crystal (2 atoms): 4 s on 16 vCPUs (AMD EPYC).", "r²SCAN relaxation, 2 runs (232 atoms): 61 to 100 s each on one H100.", "r²SCAN single point, with a search for lower electronic states, in the DFT code (232 atoms): 255 s on 16 vCPUs (AMD EPYC).", "r²SCAN single point, with a search for lower electronic states, in the DFT code (232 atoms): 44 s on one H100.", "HSE06 single point, with a search for lower electronic states, in the DFT code, 2 runs (232 atoms): 31 to 39 s each on one H200.", "DD-PBE0 single point, with a search for lower electronic states, in the DFT code (232 atoms): 42 s on one H100."]}